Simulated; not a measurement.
{"film": "amorphous In–Ga–Zn oxide (In:Ga:Zn = 3:1:1)", "defect": "one added H", "method": "Plane-wave PAW DFT in VASP 6.6.1, with the potentials In_d, Ga_d_GW, Zn, O and H, at 450 eV, in a periodic amorphous cell of about 72 metal atoms, made self-consistent at the one k-point (¼, ¼, ¼). Each run begins with a rough one in PBEsol, which in a charged cell gives a BRMIX warning, as it starts from neutral atoms. Every run is a single point at a structure that r²SCAN relaxed in our DFT code, in a cell that a learned potential had quenched. A defect's structure is a minimum from a search about one site. It needn't be the lowest there, nor its charge the stable one. The cell has one defect for about 100 O, and a uniform background cancels any charge. Its O are matched to the perfect film's by the least movement, which also names any vacant site, and a distance from the defect is from the nearest of that site and its H. The O K edge is the absorption of X-rays by one O's 1s electron, in the dipole approximation, as the mean of three polarisations. The cell is made self-consistent, without spin, with a whole 1s electron or half of one taken from that O and from the cell, in the meta-GGA r²SCAN or LAK. With that density held, the empty levels are found at four special k-points. A line's energy is its level, plus the cost in total energy of the whole hole in the same functional, plus one constant for each method, which puts crystalline ZnO's highest peak at 537.6 eV, the median of seven published spectra, which span 1.1 eV. Lines are Gaussians, 1 eV wide at half height, and there are no vibrations or excitations of a second electron. Everything is for 528 to 548 eV. The edge is where the cross-section first reaches 0.25 Mb, the mean energy is weighted by it, and a peak is a maximum that stands out by 3% of the highest. An initial-state shift is the depth of r²SCAN's 1s level with no hole, less the mean in the perfect cell. For that, the levels of the half of the atoms that lie furthest from the defect are aligned with the perfect cell's. The O is the hydroxyl's, or at a vacancy the one within 4 Å whose level the vacancy changes most, up or down. It's compared with the O at the same site of the perfect film. A film's spectrum would be the mean over all its O. The initial-state shifts aren't corrected for the charged defect's periodic images or background. In, Ga and Zn count as bonded to O within 2.65, 2.35 and 2.5 Å, and to H within 2.45, 2.2 and 2.25, and H to O within 1.3.", "film's_making": "The film is modelled by 8 cubic, periodic and stoichiometric cells of 168 atoms, with no surface and no hydrogen of their own. A learned potential cooled each from a melt, at 10 K/ps from 1,900 to 700 K, at no pressure. r²SCAN relaxed the cells to zero pressure, though a cube keeps a shear stress of about 1 GPa, and aged them: it put a vacancy (neutral, and +2) or a proton at each O, or a hydride beside each metal atom, relaxed, undid that and relaxed again, and kept any form that was over 0.04 eV lower with no O–O or metal–metal bond. A wider search can still find lower ones. A sputtered or ALD film isn't made so, and its structure may differ.", "known_errors": "At three sites in r²SCAN with a whole hole, a 3×3×3 mesh in place of the four k-points changed the cross-section by 1% on average, and moved the edge and peaks by at most 0.1 eV, though a faint peak can come or go. No larger cell was tried, and no second code has repeated a spectrum.", "lab_check": "Six measured peaks of crystalline β-Ga₂O₃, In₂O₃ and Mg(OH)₂ were compared with our nearest ones. On the scale that we had fixed beforehand, from the highest peaks of ZnO and MgO, r²SCAN's with a whole hole were 1.0 eV off on average, or 30% of the peaks' spacing, which misses our bar of 15%. That matched different peaks of MgO, so after seeing the spectra we set the scale here on ZnO alone. On it the miss is 0.5 eV (15%) with a whole hole in either functional, which is no fresh test. Half a hole does as well on the oxides, but gives no separate first peak in the hydroxide. The heights weren't checked, and we found no measured spectrum of a film like these or of a defect.", "series": "O K edges: added H atoms in amorphous In–Ga–Zn oxide (In:Ga:Zn = 3:1:1)", "cell": {"name": "cell 8, site 108", "atoms_with_no_defect": "In42 Ga14 Zn14 O98", "side_Å": 12.97, "film's_density_g/cm³": 6.27}, "charge": "+1", "hydrogen_is": "a hydroxyl", "atoms_within_4_Å_of_the_defect_or_described_below,_by_their_numbers_in_this_cell,_xyz_in_Å": "H 168: 0.00 0.00 0.00; O 115: -0.61 -0.56 0.50; Zn 56: -1.75 0.82 1.23; O 104: 1.22 1.75 -0.84; O 91: 1.93 -1.00 1.12; Zn 65: -0.40 1.52 -1.88; O 108: -1.10 -0.21 -2.22; O 109: -1.37 2.15 -0.17; In 9: 0.60 -2.51 0.58; In 20: 2.70 0.40 -0.34; In 38: -2.24 -1.54 -0.85; O 72: -0.49 -2.65 -1.22; In 22: 0.62 -1.20 -2.82; O 81: 2.44 -1.20 -1.65; Ga 51: 1.56 -0.48 2.82; O 85: -2.69 -2.02 1.17; In 5: 0.24 3.57 -0.12; O 139: 0.07 -1.45 3.43; O 73: -2.21 0.36 3.00; O 103: 1.37 1.28 3.30; O 98: -3.71 0.99 0.64", "about_this_form": ["The film doesn't go back once this defect is undone, so its changes include a lasting rearrangement."], "O": "atom 115", "is": "a hydroxyl's O", "neighbours_(and_how_many_O_each_metal_has)": "Zn at 1.94 Å (4 O), In at 2.29 Å (5 O), In at 2.33 Å (6 O); H at 0.969 Å", "from_the_defect_Å": 0.97, "in_the_perfect_film": "Zn at 1.96 Å (3 O), Ga at 1.97 Å (5 O), In at 2.26 Å (6 O), In at 2.28 Å (5 O)", "moved_from_there_Å": 1.43, "initial-state_shift_in_r²SCAN_eV": 0.5, "of_which_the_change_from_the_perfect_film_eV": 0.02, "absorption_in_the_perfect_film": {"cross-section_in_Mb_at_every_0.5_eV_from_528_eV": {"r²SCAN, whole hole": "0.00 0.00 0.00 0.00 0.00 0.00 0.02 0.09 0.26 0.57 0.92 1.14 1.17 1.15 0.92 0.61 0.51 0.47 0.49 0.55 0.63 0.71 0.75 0.75 0.70 0.59 0.51 0.48 0.47 0.46 0.47 0.43 0.34 0.27 0.24 0.24 0.27 0.31 0.37 0.42 0.40", "r²SCAN, half a hole": "0.00 0.00 0.00 0.00 0.00 0.02 0.06 0.16 0.31 0.53 0.85 1.11 1.23 1.26 1.06 0.82 0.65 0.58 0.58 0.61 0.71 0.84 0.96 0.94 0.82 0.73 0.67 0.62 0.59 0.62 0.62 0.51 0.38 0.32 0.30 0.30 0.33 0.38 0.45 0.44 0.41", "LAK, whole hole": "0.00 0.00 0.00 0.00 0.00 0.01 0.03 0.10 0.29 0.61 0.95 1.15 1.14 1.08 0.86 0.58 0.48 0.45 0.47 0.53 0.60 0.67 0.72 0.73 0.67 0.57 0.48 0.45 0.45 0.45 0.46 0.43 0.35 0.28 0.25 0.25 0.27 0.31 0.37 0.41 0.39"}, "peaks_in_eV_(and_Mb)": {"r²SCAN, whole hole": "534.1 (1.17), 539.2 (0.75)", "r²SCAN, half a hole": "534.3 (1.28), 539.2 (0.97), 547.2 (0.45)", "LAK, whole hole": "533.7 (1.16), 539.3 (0.73)"}, "edge_eV": {"r²SCAN, whole hole": 531.98, "r²SCAN, half a hole": 531.82, "LAK, whole hole": 531.91}, "mean_energy_eV": {"r²SCAN, whole hole": 538.43, "r²SCAN, half a hole": 538.61, "LAK, whole hole": 538.42}}, "absorption_with_the_defect": {"cross-section_in_Mb_at_every_0.5_eV_from_528_eV": {"r²SCAN, whole hole": "0.00 0.00 0.00 0.00 0.00 0.00 0.00 0.01 0.03 0.08 0.18 0.35 0.63 0.97 1.23 1.39 1.18 0.79 0.63 0.71 0.81 0.78 0.68 0.62 0.63 0.66 0.63 0.55 0.46 0.42 0.44 0.48 0.51 0.55 0.59 0.57 0.55 0.50 0.42 0.39 0.42", "r²SCAN, half a hole": "0.00 0.00 0.00 0.00 0.00 0.00 0.00 0.01 0.04 0.08 0.16 0.27 0.43 0.59 0.75 0.98 1.04 0.89 0.79 0.90 1.03 1.00 0.91 0.84 0.83 0.84 0.77 0.65 0.55 0.50 0.52 0.57 0.63 0.67 0.66 0.68 0.65 0.55 0.49 0.49 0.53", "LAK, whole hole": "0.00 0.00 0.00 0.00 0.00 0.00 0.00 0.01 0.03 0.08 0.19 0.35 0.62 1.00 1.30 1.41 1.17 0.76 0.58 0.66 0.76 0.73 0.65 0.59 0.59 0.63 0.61 0.55 0.47 0.42 0.42 0.46 0.49 0.52 0.57 0.56 0.54 0.51 0.43 0.39 0.41"}, "peaks_in_eV_(and_Mb)": {"r²SCAN, whole hole": "535.5 (1.39), 538.2 (0.81), 545.0 (0.59)", "r²SCAN, half a hole": "535.8 (1.06), 538.1 (1.04), 545.6 (0.68)", "LAK, whole hole": "535.4 (1.42), 538.1 (0.76), 545.1 (0.58)"}, "edge_eV": {"r²SCAN, whole hole": 533.23, "r²SCAN, half a hole": 533.43, "LAK, whole hole": 533.22}, "mean_energy_eV": {"r²SCAN, whole hole": 539.53, "r²SCAN, half a hole": 540.14, "LAK, whole hole": 539.49}}, "change_from_the_perfect_film_eV": {"edge": {"r²SCAN, whole hole": 1.25, "r²SCAN, half a hole": 1.61, "LAK, whole hole": 1.31}, "mean energy": {"r²SCAN, whole hole": 1.09, "r²SCAN, half a hole": 1.53, "LAK, whole hole": 1.08}}, "run_times": ["r²SCAN ground state, with core levels and field gradients, in VASP, 2 runs (168 to 169 atoms): 690 to 749 s each on 16 vCPUs (AMD EPYC).", "r²SCAN single point with a core hole, and its absorption at that density, in VASP, 2 runs (168 to 169 atoms): 1,753 to 2,591 s each on 16 vCPUs (AMD EPYC).", "r²SCAN single point with half a core hole, and its absorption at that density, in VASP, 2 runs (168 to 169 atoms): 2,907 to 4,085 s each on 16 vCPUs (AMD EPYC).", "LAK single point with a core hole, and its absorption at that density, in VASP, 2 runs (168 to 169 atoms): 1,747 to 2,903 s each on 16 vCPUs (Intel Xeon).", "LAK ground state, with core levels and field gradients, in VASP, 2 runs (168 to 169 atoms): 721 to 1,085 s each on 16 vCPUs (AMD EPYC, Intel Xeon)."]}